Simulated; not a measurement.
{"formula": "HgIn2I8", "space_group": "C2/m", "property": "Bader charges", "method": {"name": "r²SCAN+rVV10, with Bader's analysis of the density", "program": "our DFT code", "known_error": "In our tests on over 100 crystals, our DFT code's and VASP's mean charges of an element differed by 0.01 e in the median, and by about 0.3 e at most, in perchlorates, where our DFT code's match a calculation with all the electrons."}, "notes": ["Sites are numbered by element in the order of the structure's list, and are given only where an element's atoms differ by 0.05 e or more.", "A Bader charge is not an oxidation state: in a salt it's usually smaller, and in an alloy it also counts how the atoms share the space.", "Our own script averages the atoms' charges, and gives any maximum of the density on a bond between two like atoms of a non-metal or metalloid to those atoms.", "The values leave out spin–orbit coupling.", "The remaining notes are on the crystal's structure and ground state.", "The gap of a halide in r²SCAN+rVV10 is typically 25 to 35% too narrow, by our tests.", "With spin–orbit coupling a gap in r²SCAN+rVV10 is usually too narrow, so it needn't be nearer the real one than the gap without."], "caution": "The crystal's structure or ground state is in some doubt; see the notes after the results.", "values": {"mean_charges_e": {"Hg": 0.53, "In": 1.15, "I": -0.35}, "charges_of_unlike_sites_e": {"I1": -0.36, "I2": -0.41, "I3": -0.32}, "mean_basin_volumes_Å3": {"Hg": 23.3, "In": 21.5, "I": 48.9}}, "structure": {"cell": {"a": 15.111, "b": 8.568, "c": 7.101, "beta": 90.84}, "sites": [["Hg", "2a", 0, 0, 0], ["In", "4i", 0.1775, 0, 0.6058], ["I", "4i", 0.1818, 0, 0.2221], ["I", "4i", 0.3458, 0, 0.735], ["I", "8j", 0.0786, 0.244, 0.7514]], "relaxed_in": "r²SCAN+rVV10", "starting_structure": "a calculated one from the Alexandria database"}, "ground_state": {"method": "r²SCAN+rVV10", "program": "our DFT code", "energy_above_hull_meV_per_atom": 40, "magnetic_order": "none"}, "notes_on_the_results": {"notes": ["The remaining notes are on the crystal's structure and ground state.", "The crystal's relaxation moved far from the starting structure."]}, "run_times": {"this_property": ["Our DFT code, r²SCAN+rVV10 single point with Bader charges (11 atoms, 90 k-points): 18 s on 16 vCPUs (Intel Xeon)."]}}